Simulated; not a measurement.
{"formula": "ScH3", "space_group": "Fm-3m", "property": "optical response and colour of a metal", "method": {"name": "r²SCAN", "program": "dft", "known_error": "In our tests on 21 metals, its reflectance near 633 nm missed the measured one by 4 percentage points in the median, but by 19 to 28 in copper, TiN and AuAl₂, and in an earlier test by 38 in VN."}, "notes": ["The spectrum is that of independent particles, without local fields or spin–orbit coupling. The free electrons' damping isn't calculated, but taken as 0.1 eV. The transitions between bands are smeared by 0.1 eV, and their lifetimes, which would smooth peaks and dips, are left out.", "A reflectance is a flat surface's at normal incidence, and the colour is that of its mirror reflection in daylight. They and ε are means over polarisations. The film is free-standing and has that mean ε, and the sunlight is AM1.5G. The sphere is far smaller than the wavelength, and a value for a range is a mean over photon energy.", "The lowest plasmon is taken as the first energy at which ε₁ rises through zero with an ε₂ under 2, or under 5 if that zero is sharp. The strongest peak of energy loss can lie far higher. Over 8 eV ε₁ often grazes zero, so the plasmon can be many eV wide, and another zero could have counted. Its energy hasn't been tested against measurement."], "caution": "The crystal's structure or ground state is in some doubt; see the notes after the results.", "structure": {"cell": {"a": 4.747}, "sites": [["Sc", "4a", 0, 0, 0], ["H", "4b", 0.5, 0.5, 0.5], ["H", "8c", 0.25, 0.25, 0.25]], "relaxed_in": "r²SCAN", "starting_structure": "a calculated one from the Materials Cloud three-dimensional crystals database, as copied in the data set Massive Atomic Diversity"}, "values": {"unscreened_plasma_energy_of_free_electrons_eV": 2.59, "lowest_plasmon_eV": 9.11, "interband_onset_eV": null, "reflectance_percent": {"450 nm": 49, "550 nm": 50, "633 nm": 51, "650 nm": 52}, "permittivity_at_633_nm": {"ε1": -1.0, "ε2": 16}, "interband_ε2": {"0.5 eV": 69, "0.75 eV": 46, "1 eV": 35, "1.25 eV": 26, "1.5 eV": 19, "2 eV": 16, "3 eV": 11, "5 eV": 5.3}, "plasmonic_quality_−ε1/ε2_at_633_nm": 0.06, "colour_CIELAB": {"L*": 76, "a*": 0, "b*": 2, "C*": 2}, "sunlight_absorbed_by_an_opaque_piece_percent": 44, "daylight_through_a_10_nm_film_percent": 29, "absorption_of_a_small_sphere_in_water_um2_per_um3": {"400 to 700 nm": 20, "700 to 1350 nm": 6.4}, "mean_interband_ε2_from_800_to_2500_nm": 37}, "ground_state": {"method": "r²SCAN", "program": "dft", "energy_above_hull_meV_per_atom": 114, "magnetic_order": "none"}, "notes_on_the_results": {"notes": ["The mean ε₁ first rises through zero at 6.85 eV, but with an ε₂ of 3.2 that is too damped to count as a plasmon. With such a loss a zero counts only if its width is under a fifth of its energy, and this one's width is 3.50 eV. The lowest zero that is sharp, or has little loss, is the plasmon at 9.11 eV.", "The mean ε₂ of the transitions between bands is already over 1 at 0.3 eV, the lowest energy that is looked at, so no onset is given. A clear window, in which it stays under 1 just above the plasmon, is looked for only where the plasmon lies under 5 eV.", "The absorption of a small sphere of it in water has no strong, clear peak between 0.5 and 5 eV, but rises to 78 μm² per μm³ by 5 eV. The sphere's plasmon needs ε₁ near −3.5 and a small ε₂.", "The remaining notes are on the crystal's structure and ground state.", "The crystal lies 114 meV per atom above another structure of this formula, one built by analogy with a form of YH₃, in space group P6_3cm."]}, "run_times": {"this_property": ["r²SCAN single point with independent-particle optics (4 atoms, 13×13×13 k-mesh, 17 empty bands): 10 s on 4 vCPUs (AMD EPYC)."]}}